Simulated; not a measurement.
{"reaction": "TaCl2(OH)3 → TaCl2(OH)2 + OH", "what": "Loss of OH from dichlorotrihydroxotantalum as a radical, in the gas", "ligands": {"OH": "hydroxo"}, "about": "Each species is calculated as one uncharged molecule in vacuum, in its lowest form found, whatever its form in a real solid, liquid or vapour. Molecules are chosen to fill series, and some have never been made.", "series": ["Loss of X from TaCl2X3 as a radical, in the gas", "Loss of OH from Ta(OH)ₙCl₅₋ₙ as a radical, in the gas"], "method": {"program": "The DFT code, in Gaussian basis sets, with all electrons and scalar relativity (X2C).", "structures": "Shapes, conformers and spins were searched with the learned potential OrbMol-v2. The lowest few of each spin were then relaxed in PBE0-D3(BJ), which also gave the harmonic vibrations. That used x2c-TZVPPall on C and H, and the energies' basis on other atoms.", "energies": "Single points on those structures, each with a search for lower electronic states, in x2c-TZVPPall (quadruple zeta from K on) with added diffuse functions, and with no counterpoise correction. Open shells are unrestricted, and so is a singlet where that lowers it. Each species has the spin that is lowest in ωB97M-V, which is the main method. ωB97M(2) is a double hybrid. Its second-order term can fail badly for a partly filled d shell, above all in the first row.", "CCSD(T)": "On restricted Hartree–Fock orbitals, in x2c-TZVPPall, plus MP2's change on going to x2c-QZVPPall with added diffuse functions. Hf to Hg instead have cc-pwCVTZ-PP and cc-pwCVQZ-PP, with core potentials. The valence is correlated, with any shells just under it, and the rest is frozen. It isn't extrapolated to a complete basis.", "thermal_terms": "An ideal gas at 1 bar, of rigid rotors with PBE0-D3(BJ)'s unscaled harmonic vibrations. The entropy of modes under about 100 cm⁻¹ is damped by Grimme's formula. Only one conformer counts, so entropies and free energies of floppy molecules are rough. All the methods share these terms, and the spin–orbit shift.", "charges_and_bond_orders": "Intrinsic charges and spin populations come from the DFT code's own form of intrinsic atomic orbitals, and bond orders are Wiberg–Mayer indices in similar orbitals.", "spin_orbit_coupling": "Its shift is that of self-consistent two-component PBE0, in a triple-zeta basis with spin–orbit core potentials on heavy atoms. A light degenerate radical has its first-order lowering instead, and a free F, Cl or Br atom has its hydride's shift plus that lowering (an atom's from the DFT code's built-in PBE atom)."}, "check_against_measurements": "This reaction counts as unchecked, as the check had too few cases like it. On 30 measured transition metals' bond enthalpies (nearly all to F, Cl or methyl, and none of them to Zr or Hf), ωB97M-V is off by a mean of 18 kJ/mol (4.8%), and passes the marks that were set beforehand.", "check_of_the_search": "Of 139 random reactions that were searched again, with 2.5 times the effort and other random starts, 0 of 263 species and 2 of 32 saddles came out over 4 kJ/mol lower. The largest fall in a barrier was 41 kJ/mol (13%). The reaction enthalpies moved by a mean of 0.1 kJ/mol (0.04%). That leaves out 1 whose repeat hadn't ended.", "products_less_reactants": {"enthalpy_at_298_K_kJ_per_mol": {"ωB97M-V": 446.5, "PBE0-D3(BJ)": 440.5, "r²SCAN-D4": 452.7, "ωB97M(2)": 457.8, "CCSD(T)": 458.6}, "agreement": "The 5 values agree on its sign. They span 18 kJ/mol, or 4% of ωB97M-V's.", "its_parts_kJ_per_mol": {"ωB97M-V electronic energy": 458.7, "spin–orbit shift": -2.8, "PBE0-D3(BJ) zero-point energy": -14.0, "heating to 298 K": 4.5}, "PBE0-D3(BJ)_entropy_at_298_K_J_per_mol_K": 154, "ωB97M-V_Gibbs_energy_at_1_bar_kJ_per_mol": {"298 K": 401, "500 K": 369, "700 K": 338}, "D3(BJ)_dispersion's_part_of_PBE0's_value_kJ_per_mol": 6.1}, "the_broken_bond_in_PBE0-D3(BJ)": {"ligand": "OH", "distances_Å": {"Ta–O": 1.897}, "bond_order": 1.0, "relaxed_force_constant_N_per_m": 334, "ligand's_intrinsic_charge_e": -0.34, "ligand's_Bader_charge_e": -0.57, "electronic_energy_to_part_the_unrelaxed_fragments_kJ_per_mol": 515, "their_relaxation_afterwards_kJ_per_mol": {"the rest": -62, "the ligand": 0}}, "ceilings_on_the_rate": {"method": "A rough ceiling, as no path was searched: the equilibrium constant, times the rate at which the two products would rejoin if every collision of hard spheres 5 Å across did so, and at most kT/h. A barrier to rejoining, a change of spin or the need to line up makes the real rate lower, perhaps by powers of ten. It's the forward rate alone, in the high-pressure limit, so a small molecule at a reactor's pressure can be far slower, and a surface far faster. The rates aren't checked against measurements, and an error of 10 kJ/mol changes one 8-fold at 300 °C. The methods share their entropies, whose error can be tenfold too, and isn't in the spread.", "200 °C": {"log10_of_the_rate_per_s": {"ωB97M-V": -31.2, "PBE0-D3(BJ)": -30.6, "r²SCAN-D4": -31.9, "ωB97M(2)": -32.5, "CCSD(T)": -32.5}, "spread_across_methods_in_powers_of_ten": 2.0, "in_ωB97M-V": {"set_by": "the products' parting", "ΔH_kJ_per_mol": 446, "log10_of_the_prefactor_of_exp(−ΔH/RT)_per_s": 18.0}}, "300 °C": {"log10_of_the_rate_per_s": {"ωB97M-V": -22.6, "PBE0-D3(BJ)": -22.1, "r²SCAN-D4": -23.2, "ωB97M(2)": -23.7, "CCSD(T)": -23.7}, "spread_across_methods_in_powers_of_ten": 1.6, "in_ωB97M-V": {"set_by": "the products' parting", "ΔH_kJ_per_mol": 445, "log10_of_the_prefactor_of_exp(−ΔH/RT)_per_s": 17.9}}, "400 °C": {"log10_of_the_rate_per_s": {"ωB97M-V": -16.6, "PBE0-D3(BJ)": -16.2, "r²SCAN-D4": -17.1, "ωB97M(2)": -17.5, "CCSD(T)": -17.6}, "spread_across_methods_in_powers_of_ten": 1.4, "in_ωB97M-V": {"set_by": "the products' parting", "ΔH_kJ_per_mol": 444, "log10_of_the_prefactor_of_exp(−ΔH/RT)_per_s": 17.8}}}, "species": [{"species": "TaCl2(OH)3", "name": "dichlorotrihydroxotantalum", "formula": "H3Cl2O3Ta", "spin": "singlet", "starts_relaxed": {"by the learned potential": 32, "by DFT, until clearly higher": 3}, "in_PBE0-D3(BJ)": {"bonds_to_the_centre": [{"ligand": "Cl", "count": 1, "distances_Å": {"Ta–Cl": 2.398}, "bond_order": 0.74, "relaxed_force_constant_N_per_m": 162, "ligand's_intrinsic_charge_e": -0.47}, {"ligand": "Cl", "count": 1, "distances_Å": {"Ta–Cl": 2.295}, "bond_order": 0.96, "relaxed_force_constant_N_per_m": 219, "ligand's_intrinsic_charge_e": -0.34}, {"ligand": "OH", "count": 1, "distances_Å": {"Ta–O": 1.897}, "bond_order": 1.0, "relaxed_force_constant_N_per_m": 334, "ligand's_intrinsic_charge_e": -0.34}, {"ligand": "OH", "count": 1, "distances_Å": {"Ta–O": 1.882}, "bond_order": 1.03, "relaxed_force_constant_N_per_m": 363, "ligand's_intrinsic_charge_e": -0.32}, {"ligand": "OH", "count": 1, "distances_Å": {"Ta–O": 1.858}, "bond_order": 1.08, "relaxed_force_constant_N_per_m": 265, "ligand's_intrinsic_charge_e": -0.26}], "angles_degrees": {"Cl–Ta–Cl": [91], "Cl–Ta–O": [85, 87, 96, 117, 120, 172], "O–Ta–O": [89, 93, 123]}, "centre's_charge_e": {"intrinsic": 1.73, "Bader": 2.92}, "dipole_moment_D": 2.41, "highest_filled_level_eV": -8.65, "orbital_gap_eV": 6.45, "zero_point_energy_kJ_per_mol": 111.2, "entropy_at_298_K_J_per_mol_K": 418, "strongest_harmonic_infrared_bands_[cm⁻¹,km/mol]": [[399, 204], [615, 280], [666, 229], [765, 240], [3976, 322]], "atoms_Å": "Ta 0.000 0.000 0.000; Cl 0.603 2.121 0.943; Cl 2.191 -0.681 -0.002; O -0.669 1.032 -1.444; H -0.623 1.988 -1.385; O -0.988 -0.313 1.571; H -1.050 0.343 2.268; O -0.665 -1.520 -0.835; H -1.096 -1.958 -1.565"}}, {"species": "TaCl2(OH)2", "name": "dichlorodihydroxotantalum", "formula": "H2Cl2O2Ta", "spin": "doublet", "⟨S²⟩_in_ωB97M-V": 0.752, "starts_relaxed": {"by the learned potential": 32, "by DFT, until clearly higher": 6}, "in_PBE0-D3(BJ)": {"bonds_to_the_centre": [{"ligand": "Cl", "count": 2, "distances_Å": {"Ta–Cl": 2.298}, "bond_order": 0.95, "relaxed_force_constant_N_per_m": 247, "ligand's_intrinsic_charge_e": -0.36}, {"ligand": "OH", "count": 1, "distances_Å": {"Ta–O": 1.885}, "bond_order": 1.05, "relaxed_force_constant_N_per_m": 427, "ligand's_intrinsic_charge_e": -0.35}, {"ligand": "OH", "count": 1, "distances_Å": {"Ta–O": 1.874}, "bond_order": 1.08, "relaxed_force_constant_N_per_m": 422, "ligand's_intrinsic_charge_e": -0.32}], "angles_degrees": {"Cl–Ta–Cl": [126], "Cl–Ta–O": [100, 103], "O–Ta–O": [129]}, "centre's_charge_e": {"intrinsic": 1.39, "Bader": 2.4}, "centre's_intrinsic_spin_population": 0.93, "dipole_moment_D": 2.12, "highest_filled_level_eV": -5.27, "orbital_gap_eV": 3.63, "zero_point_energy_kJ_per_mol": 74.7, "entropy_at_298_K_J_per_mol_K": 389, "strongest_harmonic_infrared_bands_[cm⁻¹,km/mol]": [[339, 108], [402, 206], [525, 120], [621, 236], [3945, 255]], "atoms_Å": "Ta 0.000 0.000 0.000; Cl -0.664 -1.790 -1.280; Cl 1.228 1.807 -0.715; O -1.668 0.833 0.276; H -2.215 1.230 -0.410; O 1.134 -0.795 1.263; H 1.118 -0.936 2.208"}}, {"species": "OH", "name": "hydroxyl radical", "formula": "HO", "smiles": "[OH]", "spin": "doublet", "⟨S²⟩_in_ωB97M-V": 0.753}], "run_times": ["search over shapes, conformers and spins, with the learned potential OrbMol-v2, 3 runs (2 to 9 atoms): 14 to 31 s each on 4 vCPUs (AMD EPYC, Intel Xeon).", "PBE0-D3(BJ) relaxations and vibrations, in the DFT code (9 atoms): 373 s on 8 vCPUs (AMD EPYC).", "single points in four functionals, with PBE0's charges and bond orders, in the DFT code (9 atoms): 80 s on 8 vCPUs (AMD EPYC).", "PBE0-D3(BJ) relaxations and vibrations, in the DFT code, 2 runs (2 to 7 atoms): 5 to 2,441 s each on 4 vCPUs (AMD EPYC).", "single points in four functionals, with PBE0's charges and bond orders, in the DFT code, 2 runs (2 to 7 atoms): 8 to 182 s each on 4 vCPUs (AMD EPYC).", "PBE0 single points without and with spin–orbit coupling, in the DFT code, 3 runs (2 to 9 atoms): 4 to 51 s each on 4 vCPUs (AMD EPYC).", "CCSD(T) in a triple-zeta basis, and MP2 in a quadruple-zeta one, in the DFT code, 2 runs (7 to 9 atoms): 88 to 295 s each on 16 vCPUs (AMD EPYC).", "CCSD(T) in a triple-zeta basis, and MP2 in a quadruple-zeta one, in the DFT code (2 atoms): 3 s on 4 vCPUs (AMD EPYC).", "PBE0-D3(BJ) single points of the two unrelaxed fragments, in the DFT code (7 atoms): 18 s on 4 vCPUs (AMD EPYC)."]}